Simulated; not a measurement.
{"material": "amorphous Si₀.₆Zn₀.₄O₀.₉₇N₀.₄₂ on GaN", "family": "amorphous insulators on GaN and silicon carbide", "design": {"channel": "GaN", "host": "Si", "guest": "Zn", "share": 0.4, "nitrogen": 0.3}, "what": "one periodic stack of amorphous Si₀.₆Zn₀.₄O₀.₉₇N₀.₄₂ and GaN(0001), with two interfaces", "formula": "Ga120Zn23H18N146O61Si34", "method": "Quenched from the melt with the learned potential PET-MAD, and partly relaxed in r²SCAN with the channel's inner planes held. The barriers use this stack's line-up, HSE06 edges for the channel, and dielectric-dependent PBE0 edges for the vibrating glass. The channel is two mirrored halves, whose backs are capped with hydrogen and face each other across a gap.", "check_against_measurements": {"summary": "Barriers for holes were compared with 18 photoemission values from three groups, mostly of simple oxides on GaN. A change of insulator within one group's values was 0.63 eV off, against 1.03 eV for predicting no change, but among the metal oxides alone it was hardly better than predicting no change. Barriers for electrons failed the same check (1.6 eV off, no better than no change), and oxynitrides, the interface's own dipole and the other properties are unchecked.", "properties": {"barrier for holes": {"bar": "missed, with an error in a change of 0.63 eV, where 0.5 was allowed and predicting no change gives 1.03", "least_change_taken_as_resolved": "0.65 eV"}}, "failed": {"barrier for electrons": "an error in a change of 1.63 eV, against a bar of 0.50 and 1.60 for predicting no change"}}, "known_limit": "Against 12 measured cases on GaN and SiC, ten of this method's conduction edges were within about 0.8 eV, as often high as low. MgO's was about 3 eV too low, and that of an oxide of Al and Ti 1.5 eV too high. So a change in the barrier for electrons between insulators was no better than predicting none.", "caveats": ["By our own rule, a cell is partly crystallised if its cations' strongest Bragg peak is over half a perfect crystal's. Glassy ones have 0.15 to 0.4 of it, and some lie between.", "The hybrid's gaps of these glasses can miss those of real films by about 2 eV either way. Silica's is 9.9 eV against a measured 8.9 (Afanas'ev and Stesmans, 2000), and MgO's barriers on GaN are 2.3 eV for holes and 0.1 for electrons, against a measured 1.2 and 2.8 (Supardan and colleagues, 2019)."], "against_photoemission": "This very pair wasn't compared. In the check's SiO₂ on GaN, the barrier for holes is within 0.1 eV of the median of 2 series of measurements (whose values span 1.2 eV). Nitrogen moves the valence edge, and this design may miss by another amount.", "quench_ps": 13.8, "partly_crystallised": false, "strongest_bragg_peak_of_the_cations": 0.174, "barriers_ev": {"electrons": 2.624, "holes": -0.413}, "r2scan_gap_at_one_k_point_ev": 0.168, "largest_force_left_ev_angstrom": 0.081, "structure_from_learned_potential": {"lattice_angstrom": [[9.567, 5.524, 0.0], [-9.567, 5.524, 0.0], [0.0, 0.0, 49.381]], "sites_fractional": [["Ga", 0.0044, 0.5018, 0.5614], ["Ga", 0.1715, 0.8384, 0.57], ["Ga", 0.0003, 0.0021, 0.5683], ["Ga", 0.1744, 0.3353, 0.5707], ["Ga", 0.3403, 0.6657, 0.5677], ["Ga", 0.3345, 0.1689, 0.5689], ["Ga", 0.5012, 0.5022, 0.564], ["Ga", 0.6693, 0.8384, 0.5675], ["Ga", 0.5021, 0.9998, 0.5695], ["Ga", 0.6665, 0.3379, 0.5684], ["Ga", 0.8367, 0.673, 0.5651], ["Ga", 0.8349, 0.1685, 0.5702], ["N", 0.1727, 0.6699, 0.5562], ["N", 0.3362, 0.0029, 0.5554], ["N", 0.1679, 0.1687, 0.5558], ["N", 0.3332, 0.4989, 0.5541], ["N", 0.5018, 0.8333, 0.5549], ["N", 0.5005, 0.334, 0.5545], ["N", 0.6685, 0.6707, 0.5537], ["N", 0.8347, 0.005, 0.5547], ["N", 0.6703, 0.1728, 0.5565], ["N", 0.8366, 0.5032, 0.5553], ["N", 0.0053, 0.8348, 0.5546], ["N", 0.0047, 0.3341, 0.5564], ["Ga", 0.1696, 0.6698, 0.5152], ["Ga", 0.3341, 0.0008, 0.5161], ["Ga", 0.1671, 0.1669, 0.5161], ["Ga", 0.3321, 0.4993, 0.5149], ["Ga", 0.5008, 0.834, 0.5155], ["Ga", 0.4993, 0.3319, 0.5151], ["Ga", 0.6667, 0.6681, 0.5145], ["Ga", 0.8337, 0.0008, 0.5156], ["Ga", 0.667, 0.1668, 0.5164], ["Ga", 0.832, 0.4998, 0.5146], ["Ga", 0.0019, 0.8346, 0.5154], ["Ga", 0.0005, 0.3305, 0.5155], ["N", 0.0, 0.5, 0.5026], ["N", 0.1667, 0.8333, 0.5026], ["N", 0.0, 0.0, 0.5026], ["N", 0.1667, 0.3333, 0.5026], ["N", 0.3333, 0.6667, 0.5026], ["N", 0.3333, 0.1667, 0.5026], ["N", 0.5, 0.5, 0.5026], ["N", 0.6667, 0.8333, 0.5026], ["N", 0.5, 0.0, 0.5026], ["N", 0.6667, 0.3333, 0.5026], ["N", 0.8333, 0.6667, 0.5026], ["N", 0.8333, 0.1667, 0.5026], ["Ga", 0.0, 0.5, 0.463], ["Ga", 0.1667, 0.8333, 0.463], ["Ga", 0.0, 0.0, 0.463], ["Ga", 0.1667, 0.3333, 0.463], ["Ga", 0.3333, 0.6667, 0.463], ["Ga", 0.3333, 0.1667, 0.463], ["Ga", 0.5, 0.5, 0.463], ["Ga", 0.6667, 0.8333, 0.463], ["Ga", 0.5, 0.0, 0.463], ["Ga", 0.6667, 0.3333, 0.463], ["Ga", 0.8333, 0.6667, 0.463], ["Ga", 0.8333, 0.1667, 0.463], ["N", 0.1667, 0.6667, 0.45], ["N", 0.3333, 1.0, 0.45], ["N", 0.1667, 0.1667, 0.45], ["N", 0.3333, 0.5, 0.45], ["N", 0.5, 0.8333, 0.45], ["N", 0.5, 0.3333, 0.45], ["N", 0.6667, 0.6667, 0.45], ["N", 0.8333, 1.0, 0.45], ["N", 0.6667, 0.1667, 0.45], ["N", 0.8333, 0.5, 0.45], ["N", 0.0, 0.8333, 0.45], ["N", 1.0, 0.3333, 0.45], ["Ga", 0.1667, 0.6667, 0.4104], ["Ga", 0.3333, 1.0, 0.4104], ["Ga", 0.1667, 0.1667, 0.4104], ["Ga", 0.3333, 0.5, 0.4104], ["Ga", 0.5, 0.8333, 0.4104], ["Ga", 0.5, 0.3333, 0.4104], ["Ga", 0.6667, 0.6667, 0.4104], ["Ga", 0.8333, 1.0, 0.4104], ["Ga", 0.6667, 0.1667, 0.4104], ["Ga", 0.8333, 0.5, 0.4104], ["Ga", 0.0, 0.8333, 0.4104], ["Ga", 1.0, 0.3333, 0.4104], ["N", 0.0, 0.5, 0.3974], ["N", 0.1667, 0.8333, 0.3974], ["N", 0.0, 0.0, 0.3974], ["N", 0.1667, 0.3333, 0.3974], ["N", 0.3333, 0.6667, 0.3974], ["N", 0.3333, 0.1667, 0.3974], ["N", 0.5, 0.5, 0.3974], ["N", 0.6667, 0.8333, 0.3974], ["N", 0.5, 0.0, 0.3974], ["N", 0.6667, 0.3333, 0.3974], ["N", 0.8333, 0.6667, 0.3974], ["N", 0.8333, 0.1667, 0.3974], ["Ga", 0.0, 0.5, 0.3578], ["Ga", 0.1667, 0.8333, 0.3578], ["Ga", 0.0, 0.0, 0.3578], ["Ga", 0.1667, 0.3333, 0.3578], ["Ga", 0.3333, 0.6667, 0.3578], ["Ga", 0.3333, 0.1667, 0.3578], ["Ga", 0.5, 0.5, 0.3578], ["Ga", 0.6667, 0.8333, 0.3578], ["Ga", 0.5, 0.0, 0.3578], ["Ga", 0.6667, 0.3333, 0.3578], ["Ga", 0.8333, 0.6667, 0.3578], ["Ga", 0.8333, 0.1667, 0.3578], ["N", 0.1667, 0.6667, 0.3448], ["N", 0.3333, 1.0, 0.3448], ["N", 0.1667, 0.1667, 0.3448], ["N", 0.3333, 0.5, 0.3448], ["N", 0.5, 0.8333, 0.3448], ["N", 0.5, 0.3333, 0.3448], ["N", 0.6667, 0.6667, 0.3448], ["N", 0.8333, 1.0, 0.3448], ["N", 0.6667, 0.1667, 0.3448], ["N", 0.8333, 0.5, 0.3448], ["N", 0.0, 0.8333, 0.3448], ["N", 1.0, 0.3333, 0.3448], ["H", 0.3333, 1.0, 0.3242], ["H", 0.1667, 0.1667, 0.3242], ["H", 0.3333, 0.5, 0.3242], ["H", 0.5, 0.8333, 0.3242], ["H", 0.6667, 0.6667, 0.3242], ["H", 0.6667, 0.1667, 0.3242], ["H", 0.8333, 0.5, 0.3242], ["H", 0.0, 0.8333, 0.3242], ["H", 1.0, 0.3333, 0.3242], ["Ga", 0.0115, 0.5001, 0.9974], ["Ga", 0.1597, 0.8277, 0.9991], ["Ga", 0.0063, 0.0002, 0.9988], ["Ga", 0.1627, 0.3309, 0.9997], ["Ga", 0.3349, 0.6706, 0.0006], ["Ga", 0.3347, 0.1716, 0.9991], ["Ga", 0.5041, 0.4969, 0.0005], ["Ga", 0.6696, 0.8321, 0.0036], ["Ga", 0.5026, 0.0027, 0.0033], ["Ga", 0.6648, 0.3307, 0.0005], ["Ga", 0.8351, 0.6671, 0.0018], ["Ga", 0.8349, 0.1694, 0.0021], ["N", 0.17, 0.6687, 0.013], ["N", 0.3306, 0.9983, 0.0108], ["N", 0.1668, 0.1679, 0.0133], ["N", 0.3343, 0.5001, 0.0105], ["N", 0.5028, 0.8342, 0.0138], ["N", 0.5006, 0.3319, 0.0146], ["N", 0.6681, 0.6662, 0.0142], ["N", 0.8372, 0.9999, 0.0119], ["N", 0.6671, 0.1662, 0.015], ["N", 0.8391, 0.4994, 0.0105], ["N", 0.9988, 0.8332, 0.0141], ["N", 0.0018, 0.3323, 0.0146], ["Ga", 0.1662, 0.6666, 0.0524], ["Ga", 0.3317, 0.9999, 0.0521], ["Ga", 0.1666, 0.1669, 0.0525], ["Ga", 0.333, 0.4993, 0.052], ["Ga", 0.4999, 0.8331, 0.0536], ["Ga", 0.4999, 0.3326, 0.0531], ["Ga", 0.6668, 0.6658, 0.0536], ["Ga", 0.8354, 0.0009, 0.0526], ["Ga", 0.6673, 0.1674, 0.0538], ["Ga", 0.8348, 0.4994, 0.0518], ["Ga", 0.0002, 0.834, 0.053], ["Ga", 0.001, 0.3339, 0.0531], ["N", 0.0, 0.5, 0.0656], ["N", 0.1667, 0.8333, 0.0656], ["N", 0.0, 0.0, 0.0656], ["N", 0.1667, 0.3333, 0.0656], ["N", 0.3333, 0.6667, 0.0656], ["N", 0.3333, 0.1667, 0.0656], ["N", 0.5, 0.5, 0.0656], ["N", 0.6667, 0.8333, 0.0656], ["N", 0.5, 0.0, 0.0656], ["N", 0.6667, 0.3333, 0.0656], ["N", 0.8333, 0.6667, 0.0656], ["N", 0.8333, 0.1667, 0.0656], ["Ga", 0.0, 0.5, 0.1052], ["Ga", 0.1667, 0.8333, 0.1052], ["Ga", 0.0, 0.0, 0.1052], ["Ga", 0.1667, 0.3333, 0.1052], ["Ga", 0.3333, 0.6667, 0.1052], ["Ga", 0.3333, 0.1667, 0.1052], ["Ga", 0.5, 0.5, 0.1052], ["Ga", 0.6667, 0.8333, 0.1052], ["Ga", 0.5, 0.0, 0.1052], ["Ga", 0.6667, 0.3333, 0.1052], ["Ga", 0.8333, 0.6667, 0.1052], ["Ga", 0.8333, 0.1667, 0.1052], ["N", 0.1667, 0.6667, 0.1182], ["N", 0.3333, 1.0, 0.1182], ["N", 0.1667, 0.1667, 0.1182], ["N", 0.3333, 0.5, 0.1182], ["N", 0.5, 0.8333, 0.1182], ["N", 0.5, 0.3333, 0.1182], ["N", 0.6667, 0.6667, 0.1182], ["N", 0.8333, 1.0, 0.1182], ["N", 0.6667, 0.1667, 0.1182], ["N", 0.8333, 0.5, 0.1182], ["N", 0.0, 0.8333, 0.1182], ["N", 1.0, 0.3333, 0.1182], ["Ga", 0.1667, 0.6667, 0.1578], ["Ga", 0.3333, 1.0, 0.1578], ["Ga", 0.1667, 0.1667, 0.1578], ["Ga", 0.3333, 0.5, 0.1578], ["Ga", 0.5, 0.8333, 0.1578], ["Ga", 0.5, 0.3333, 0.1578], ["Ga", 0.6667, 0.6667, 0.1578], ["Ga", 0.8333, 1.0, 0.1578], ["Ga", 0.6667, 0.1667, 0.1578], ["Ga", 0.8333, 0.5, 0.1578], ["Ga", 0.0, 0.8333, 0.1578], ["Ga", 1.0, 0.3333, 0.1578], ["N", 0.0, 0.5, 0.1707], ["N", 0.1667, 0.8333, 0.1707], ["N", 0.0, 0.0, 0.1707], ["N", 0.1667, 0.3333, 0.1707], ["N", 0.3333, 0.6667, 0.1707], ["N", 0.3333, 0.1667, 0.1707], ["N", 0.5, 0.5, 0.1707], ["N", 0.6667, 0.8333, 0.1707], ["N", 0.5, 0.0, 0.1707], ["N", 0.6667, 0.3333, 0.1707], ["N", 0.8333, 0.6667, 0.1707], ["N", 0.8333, 0.1667, 0.1707], ["Ga", 0.0, 0.5, 0.2104], ["Ga", 0.1667, 0.8333, 0.2104], ["Ga", 0.0, 0.0, 0.2104], ["Ga", 0.1667, 0.3333, 0.2104], ["Ga", 0.3333, 0.6667, 0.2104], ["Ga", 0.3333, 0.1667, 0.2104], ["Ga", 0.5, 0.5, 0.2104], ["Ga", 0.6667, 0.8333, 0.2104], ["Ga", 0.5, 0.0, 0.2104], ["Ga", 0.6667, 0.3333, 0.2104], ["Ga", 0.8333, 0.6667, 0.2104], ["Ga", 0.8333, 0.1667, 0.2104], ["N", 0.1667, 0.6667, 0.2233], ["N", 0.3333, 1.0, 0.2233], ["N", 0.1667, 0.1667, 0.2233], ["N", 0.3333, 0.5, 0.2233], ["N", 0.5, 0.8333, 0.2233], ["N", 0.5, 0.3333, 0.2233], ["N", 0.6667, 0.6667, 0.2233], ["N", 0.8333, 1.0, 0.2233], ["N", 0.6667, 0.1667, 0.2233], ["N", 0.8333, 0.5, 0.2233], ["N", 0.0, 0.8333, 0.2233], ["N", 1.0, 0.3333, 0.2233], ["H", 0.3333, 1.0, 0.244], ["H", 0.1667, 0.1667, 0.244], ["H", 0.3333, 0.5, 0.244], ["H", 0.5, 0.8333, 0.244], ["H", 0.6667, 0.6667, 0.244], ["H", 0.6667, 0.1667, 0.244], ["H", 0.8333, 0.5, 0.244], ["H", 0.0, 0.8333, 0.244], ["H", 1.0, 0.3333, 0.244], ["Si", 0.7311, 0.1346, 0.8522], ["O", 0.3895, 0.0168, 0.6584], ["N", 0.1872, 0.143, 0.9125], ["O", 0.6706, 0.6662, 0.9178], ["O", 0.5055, 0.5147, 0.6033], ["Zn", 0.2348, 0.3315, 0.8996], ["N", 0.9428, 0.6093, 0.7295], ["O", 0.8361, 0.8198, 0.6481], ["N", 0.7506, 0.9706, 0.7331], ["O", 0.442, 0.2325, 0.6797], ["Zn", 0.0387, 0.3916, 0.8553], ["Si", 0.9069, 0.1496, 0.8062], ["Si", 0.3441, 0.5096, 0.8504], ["O", 0.1999, 0.3729, 0.8645], ["O", 0.7735, 0.5912, 0.8679], ["N", 0.3827, 0.479, 0.6515], ["O", 0.9713, 0.2347, 0.665], ["O", 0.3721, 0.7341, 0.9628], ["Si", 0.712, 0.0514, 0.7569], ["N", 0.373, 0.6588, 0.8681], ["Si", 0.5051, 0.3369, 0.9502], ["N", 0.0495, 0.0987, 0.745], ["O", 0.322, 0.8675, 0.8548], ["O", 0.6306, 0.0131, 0.8739], ["Zn", 0.2854, 0.2773, 0.6391], ["O", 0.3374, 0.1726, 0.6068], ["O", 0.3722, 0.1074, 0.8314], ["Si", 0.9926, 0.3106, 0.9508], ["O", 0.7903, 0.6717, 0.6034], ["O", 0.4758, 0.9385, 0.7043], ["Si", 0.2538, 0.6398, 0.6813], ["Zn", 0.1476, 0.9838, 0.6219], ["O", 0.5693, 0.0463, 0.7604], ["Zn", 0.9856, 0.4886, 0.7927], ["Zn", 0.2353, 0.5589, 0.9418], ["N", 0.0755, 0.4729, 0.9639], ["Zn", 0.1228, 0.7996, 0.7178], ["N", 0.0928, 0.59, 0.8534], ["O", 0.1845, 0.6758, 0.7066], ["Zn", 0.43, 0.023, 0.7347], ["N", 0.3118, 0.5118, 0.8174], ["Si", 0.6784, 0.1763, 0.9527], ["O", 0.8654, 0.8051, 0.7439], ["N", 0.1101, 0.4628, 0.7714], ["O", 0.839, 0.4481, 0.9128], ["Si", 0.1039, 0.1161, 0.7783], ["Si", 0.5565, 0.0128, 0.9015], ["Zn", 0.0034, 0.2669, 0.7493], ["Si", 0.5056, 0.3275, 0.7064], ["N", 0.4379, 0.2209, 0.7344], ["O", 0.8291, 0.72, 0.9627], ["O", 0.8448, 0.1753, 0.6076], ["Si", 0.5236, 0.8471, 0.9511], ["O", 0.0301, 0.3095, 0.8157], ["Si", 0.3547, 0.5115, 0.6199], ["O", 0.6598, 0.5614, 0.8221], ["O", 0.9242, 0.9523, 0.6987], ["Si", 0.2591, 0.7018, 0.8584], ["N", 0.2039, 0.3619, 0.609], ["O", 0.1884, 0.0334, 0.7807], ["Si", 0.5352, 0.2228, 0.8287], ["N", 0.9834, 0.9689, 0.6052], ["Si", 0.8761, 0.6692, 0.7543], ["N", 0.3362, 0.2183, 0.9621], ["Zn", 0.0209, 0.0843, 0.6724], ["Zn", 0.4849, 0.6155, 0.8958], ["N", 0.6169, 0.6995, 0.6834], ["Si", 0.6187, 0.5009, 0.8532], ["Zn", 0.6454, 0.8755, 0.6995], ["O", 0.4214, 0.025, 0.9034], ["O", 0.541, 0.8777, 0.9192], ["O", 0.515, 0.3423, 0.918], ["O", 0.1282, 0.4999, 0.6665], ["Si", 0.7134, 0.4878, 0.801], ["O", 0.8828, 0.4207, 0.685], ["Si", 0.8403, 0.5215, 0.7018], ["Si", 0.3023, 0.0787, 0.6753], ["O", 0.9702, 0.3022, 0.9179], ["O", 0.3319, 0.5012, 0.9208], ["N", 0.7298, 0.5332, 0.7685], ["Si", 0.8333, 0.8395, 0.6158], ["Zn", 0.1094, 0.5494, 0.7369], ["O", 0.6966, 0.8481, 0.6056], ["Si", 0.1729, 0.1483, 0.9473], ["O", 0.81, 0.0783, 0.8325], ["N", 0.8324, 0.2026, 0.9646], ["Zn", 0.4543, 0.1079, 0.62], ["N", 0.4809, 0.5011, 0.8652], ["Si", 0.6644, 0.6597, 0.95], ["O", 0.6658, 0.5443, 0.6475], ["Si", 0.8983, 0.9553, 0.7305], ["Zn", 0.5729, 0.3541, 0.758], ["Zn", 0.6766, 0.0155, 0.6243], ["O", 0.9831, 0.0571, 0.8012], ["O", 0.6281, 0.1493, 0.8308], ["O", 0.4522, 0.4382, 0.704], ["N", 0.5598, 0.503, 0.9642], ["Zn", 0.9284, 0.5933, 0.851], ["O", 0.5843, 0.3364, 0.8527], ["Zn", 0.0198, 0.2729, 0.6259], ["Si", 0.742, 0.6846, 0.6677], ["O", 0.9794, 0.8033, 0.917], ["Si", 0.1623, 0.8735, 0.7796], ["O", 0.2062, 0.2836, 0.7828], ["O", 0.5637, 0.0037, 0.964], ["O", 0.0907, 0.7717, 0.9643], ["O", 0.1823, 0.8381, 0.6071], ["Si", 0.4548, 0.5535, 0.6826], ["N", 0.0469, 0.9924, 0.9611], ["O", 0.6876, 0.1624, 0.9184], ["O", 0.6756, 0.412, 0.7093], ["N", 0.6151, 0.2771, 0.9636], ["O", 0.3587, 0.6479, 0.6054], ["O", 0.2099, 0.8584, 0.8098], ["O", 0.0373, 0.3592, 0.7147], ["Si", 0.9985, 0.8289, 0.9494], ["O", 0.8532, 0.4948, 0.8142], ["O", 0.3506, 0.5934, 0.6982], ["N", 0.1855, 0.0954, 0.6558], ["Zn", 0.8078, 0.6017, 0.9062], ["N", 0.8429, 0.1661, 0.7763], ["O", 0.6327, 0.7918, 0.9621], ["O", 0.849, 0.6495, 0.6838], ["N", 0.3448, 0.7669, 0.6594], ["Si", 0.6521, 0.5213, 0.6157], ["Si", 0.4635, 0.925, 0.6718], ["O", 0.6624, 0.391, 0.6044], ["O", 0.5813, 0.3174, 0.8004], ["O", 0.2295, 0.9944, 0.7032], ["Si", 0.2521, 0.9459, 0.8384], ["Si", 0.1864, 0.4108, 0.7969], ["O", 0.2422, 0.8728, 0.7523], ["Zn", 0.093, 0.9656, 0.8921], ["O", 0.6242, 0.9807, 0.6622], ["O", 0.0008, 0.7426, 0.7778], ["Si", 0.0012, 0.3723, 0.6834], ["Zn", 0.3339, 0.8083, 0.622], ["O", 0.1086, 0.2556, 0.9589], ["N", 0.8452, 0.2776, 0.8696], ["Zn", 0.2354, 0.1319, 0.7325], ["Si", 0.8446, 0.3168, 0.9021], ["O", 0.1271, 0.9368, 0.8562], ["Zn", 0.3758, 0.1665, 0.9055], ["N", 0.5046, 0.9815, 0.6068]]}, "structure_after_r2scan": {"lattice_angstrom": [[9.567, 5.524, 0.0], [-9.567, 5.524, 0.0], [0.0, 0.0, 49.381]], "sites_fractional": [["Ga", 0.0018, 0.5005, 0.5621], ["Ga", 0.1681, 0.8366, 0.57], ["Ga", 0.9959, 0.9993, 0.5688], ["Ga", 0.17, 0.3327, 0.5708], ["Ga", 0.3377, 0.6639, 0.5678], ["Ga", 0.3306, 0.1664, 0.5697], ["Ga", 0.4978, 0.5002, 0.5646], ["Ga", 0.666, 0.8366, 0.5679], ["Ga", 0.4979, 0.9982, 0.5698], ["Ga", 0.6626, 0.3359, 0.569], ["Ga", 0.8334, 0.6713, 0.5659], ["Ga", 0.8309, 0.1661, 0.5704], ["N", 0.1703, 0.6683, 0.5561], ["N", 0.3327, 0.0015, 0.5554], ["N", 0.1643, 0.1661, 0.5559], ["N", 0.3306, 0.4971, 0.5541], ["N", 0.4993, 0.8317, 0.5549], ["N", 0.4971, 0.3323, 0.5547], ["N", 0.6657, 0.6687, 0.554], ["N", 0.8311, 0.0029, 0.5547], ["N", 0.6668, 0.1715, 0.5565], ["N", 0.8337, 0.502, 0.5557], ["N", 0.0015, 0.8323, 0.5547], ["N", 0.001, 0.3323, 0.5562], ["Ga", 0.1692, 0.6695, 0.5155], ["Ga", 0.3337, 0.0008, 0.5164], ["Ga", 0.1667, 0.1665, 0.5165], ["Ga", 0.332, 0.4992, 0.5152], ["Ga", 0.5006, 0.8339, 0.5158], ["Ga", 0.4987, 0.3317, 0.5155], ["Ga", 0.6664, 0.6679, 0.5149], ["Ga", 0.8333, 0.0005, 0.5159], ["Ga", 0.6666, 0.1667, 0.5167], ["Ga", 0.8316, 0.4998, 0.515], ["Ga", 0.0014, 0.8343, 0.5157], ["Ga", 0.0001, 0.3305, 0.5158], ["N", 0.0, 0.5, 0.5026], ["N", 0.1667, 0.8333, 0.5026], ["N", 0.0, 0.0, 0.5026], ["N", 0.1667, 0.3333, 0.5026], ["N", 0.3333, 0.6667, 0.5026], ["N", 0.3333, 0.1667, 0.5026], ["N", 0.5, 0.5, 0.5026], ["N", 0.6667, 0.8333, 0.5026], ["N", 0.5, 0.0, 0.5026], ["N", 0.6667, 0.3333, 0.5026], ["N", 0.8333, 0.6667, 0.5026], ["N", 0.8333, 0.1667, 0.5026], ["Ga", 0.0, 0.5, 0.463], ["Ga", 0.1667, 0.8333, 0.463], ["Ga", 0.0, 0.0, 0.463], ["Ga", 0.1667, 0.3333, 0.463], ["Ga", 0.3333, 0.6667, 0.463], ["Ga", 0.3333, 0.1667, 0.463], ["Ga", 0.5, 0.5, 0.463], ["Ga", 0.6667, 0.8333, 0.463], ["Ga", 0.5, 0.0, 0.463], ["Ga", 0.6667, 0.3333, 0.463], ["Ga", 0.8333, 0.6667, 0.463], ["Ga", 0.8333, 0.1667, 0.463], ["N", 0.1667, 0.6667, 0.45], ["N", 0.3333, 1.0, 0.45], ["N", 0.1667, 0.1667, 0.45], ["N", 0.3333, 0.5, 0.45], ["N", 0.5, 0.8333, 0.45], ["N", 0.5, 0.3333, 0.45], ["N", 0.6667, 0.6667, 0.45], ["N", 0.8333, 1.0, 0.45], ["N", 0.6667, 0.1667, 0.45], ["N", 0.8333, 0.5, 0.45], ["N", 0.0, 0.8333, 0.45], ["N", 1.0, 0.3333, 0.45], ["Ga", 0.1667, 0.6667, 0.4104], ["Ga", 0.3333, 1.0, 0.4104], ["Ga", 0.1667, 0.1667, 0.4104], ["Ga", 0.3333, 0.5, 0.4104], ["Ga", 0.5, 0.8333, 0.4104], ["Ga", 0.5, 0.3333, 0.4104], ["Ga", 0.6667, 0.6667, 0.4104], ["Ga", 0.8333, 1.0, 0.4104], ["Ga", 0.6667, 0.1667, 0.4104], ["Ga", 0.8333, 0.5, 0.4104], ["Ga", 0.0, 0.8333, 0.4104], ["Ga", 1.0, 0.3333, 0.4104], ["N", 0.0, 0.5, 0.3974], ["N", 0.1667, 0.8333, 0.3974], ["N", 0.0, 0.0, 0.3974], ["N", 0.1667, 0.3333, 0.3974], ["N", 0.3333, 0.6667, 0.3974], ["N", 0.3333, 0.1667, 0.3974], ["N", 0.5, 0.5, 0.3974], ["N", 0.6667, 0.8333, 0.3974], ["N", 0.5, 0.0, 0.3974], ["N", 0.6667, 0.3333, 0.3974], ["N", 0.8333, 0.6667, 0.3974], ["N", 0.8333, 0.1667, 0.3974], ["Ga", 0.0, 0.5, 0.3578], ["Ga", 0.1667, 0.8333, 0.3578], ["Ga", 0.0, 0.0, 0.3578], ["Ga", 0.1667, 0.3333, 0.3578], ["Ga", 0.3333, 0.6667, 0.3578], ["Ga", 0.3333, 0.1667, 0.3578], ["Ga", 0.5, 0.5, 0.3578], ["Ga", 0.6667, 0.8333, 0.3578], ["Ga", 0.5, 0.0, 0.3578], ["Ga", 0.6667, 0.3333, 0.3578], ["Ga", 0.8333, 0.6667, 0.3578], ["Ga", 0.8333, 0.1667, 0.3578], ["N", 0.1667, 0.6667, 0.3448], ["N", 0.3333, 1.0, 0.3448], ["N", 0.1667, 0.1667, 0.3448], ["N", 0.3333, 0.5, 0.3448], ["N", 0.5, 0.8333, 0.3448], ["N", 0.5, 0.3333, 0.3448], ["N", 0.6667, 0.6667, 0.3448], ["N", 0.8333, 1.0, 0.3448], ["N", 0.6667, 0.1667, 0.3448], ["N", 0.8333, 0.5, 0.3448], ["N", 0.0, 0.8333, 0.3448], ["N", 1.0, 0.3333, 0.3448], ["H", 0.3333, 1.0, 0.3242], ["H", 0.1667, 0.1667, 0.3242], ["H", 0.3333, 0.5, 0.3242], ["H", 0.5, 0.8333, 0.3242], ["H", 0.6667, 0.6667, 0.3242], ["H", 0.6667, 0.1667, 0.3242], ["H", 0.8333, 0.5, 0.3242], ["H", 0.0, 0.8333, 0.3242], ["H", 1.0, 0.3333, 0.3242], ["Ga", 0.0112, 0.5007, 0.9969], ["Ga", 0.1592, 0.8279, 0.9987], ["Ga", 0.0067, 0.001, 0.9982], ["Ga", 0.1618, 0.3316, 0.9985], ["Ga", 0.3339, 0.6705, 0.0001], ["Ga", 0.3338, 0.173, 0.9987], ["Ga", 0.5043, 0.4973, 0.9999], ["Ga", 0.6689, 0.8318, 0.0032], ["Ga", 0.5024, 0.0027, 0.003], ["Ga", 0.6633, 0.3304, 0.0], ["Ga", 0.8349, 0.6683, 0.0011], ["Ga", 0.8344, 0.17, 0.0018], ["N", 0.1693, 0.669, 0.0129], ["N", 0.3305, 0.9989, 0.0107], ["N", 0.1659, 0.1688, 0.0131], ["N", 0.3341, 0.5004, 0.0104], ["N", 0.5026, 0.8344, 0.0138], ["N", 0.5003, 0.3326, 0.0145], ["N", 0.6682, 0.6666, 0.0142], ["N", 0.8367, 0.0001, 0.0118], ["N", 0.6667, 0.1664, 0.0149], ["N", 0.8381, 0.5, 0.0103], ["N", 0.9988, 0.8339, 0.0139], ["N", 0.0017, 0.3329, 0.0143], ["Ga", 0.1662, 0.6667, 0.0522], ["Ga", 0.3317, 0.0, 0.0518], ["Ga", 0.1664, 0.1672, 0.0521], ["Ga", 0.3328, 0.499, 0.0516], ["Ga", 0.4999, 0.8331, 0.0534], ["Ga", 0.4998, 0.3328, 0.0529], ["Ga", 0.6669, 0.6658, 0.0533], ["Ga", 0.8354, 0.0009, 0.0523], ["Ga", 0.6672, 0.1674, 0.0535], ["Ga", 0.8347, 0.4996, 0.0514], ["Ga", 0.0, 0.834, 0.0527], ["Ga", 0.0011, 0.334, 0.0528], ["N", 0.0, 0.5, 0.0656], ["N", 0.1667, 0.8333, 0.0656], ["N", 0.0, 0.0, 0.0656], ["N", 0.1667, 0.3333, 0.0656], ["N", 0.3333, 0.6667, 0.0656], ["N", 0.3333, 0.1667, 0.0656], ["N", 0.5, 0.5, 0.0656], ["N", 0.6667, 0.8333, 0.0656], ["N", 0.5, 0.0, 0.0656], ["N", 0.6667, 0.3333, 0.0656], ["N", 0.8333, 0.6667, 0.0656], ["N", 0.8333, 0.1667, 0.0656], ["Ga", 0.0, 0.5, 0.1052], ["Ga", 0.1667, 0.8333, 0.1052], ["Ga", 0.0, 0.0, 0.1052], ["Ga", 0.1667, 0.3333, 0.1052], ["Ga", 0.3333, 0.6667, 0.1052], ["Ga", 0.3333, 0.1667, 0.1052], ["Ga", 0.5, 0.5, 0.1052], ["Ga", 0.6667, 0.8333, 0.1052], ["Ga", 0.5, 0.0, 0.1052], ["Ga", 0.6667, 0.3333, 0.1052], ["Ga", 0.8333, 0.6667, 0.1052], ["Ga", 0.8333, 0.1667, 0.1052], ["N", 0.1667, 0.6667, 0.1182], ["N", 0.3333, 1.0, 0.1182], ["N", 0.1667, 0.1667, 0.1182], ["N", 0.3333, 0.5, 0.1182], ["N", 0.5, 0.8333, 0.1182], ["N", 0.5, 0.3333, 0.1182], ["N", 0.6667, 0.6667, 0.1182], ["N", 0.8333, 1.0, 0.1182], ["N", 0.6667, 0.1667, 0.1182], ["N", 0.8333, 0.5, 0.1182], ["N", 0.0, 0.8333, 0.1182], ["N", 1.0, 0.3333, 0.1182], ["Ga", 0.1667, 0.6667, 0.1578], ["Ga", 0.3333, 1.0, 0.1578], ["Ga", 0.1667, 0.1667, 0.1578], ["Ga", 0.3333, 0.5, 0.1578], ["Ga", 0.5, 0.8333, 0.1578], ["Ga", 0.5, 0.3333, 0.1578], ["Ga", 0.6667, 0.6667, 0.1578], ["Ga", 0.8333, 1.0, 0.1578], ["Ga", 0.6667, 0.1667, 0.1578], ["Ga", 0.8333, 0.5, 0.1578], ["Ga", 0.0, 0.8333, 0.1578], ["Ga", 1.0, 0.3333, 0.1578], ["N", 0.0, 0.5, 0.1707], ["N", 0.1667, 0.8333, 0.1707], ["N", 0.0, 0.0, 0.1707], ["N", 0.1667, 0.3333, 0.1707], ["N", 0.3333, 0.6667, 0.1707], ["N", 0.3333, 0.1667, 0.1707], ["N", 0.5, 0.5, 0.1707], ["N", 0.6667, 0.8333, 0.1707], ["N", 0.5, 0.0, 0.1707], ["N", 0.6667, 0.3333, 0.1707], ["N", 0.8333, 0.6667, 0.1707], ["N", 0.8333, 0.1667, 0.1707], ["Ga", 0.0, 0.5, 0.2104], ["Ga", 0.1667, 0.8333, 0.2104], ["Ga", 0.0, 0.0, 0.2104], ["Ga", 0.1667, 0.3333, 0.2104], ["Ga", 0.3333, 0.6667, 0.2104], ["Ga", 0.3333, 0.1667, 0.2104], ["Ga", 0.5, 0.5, 0.2104], ["Ga", 0.6667, 0.8333, 0.2104], ["Ga", 0.5, 0.0, 0.2104], ["Ga", 0.6667, 0.3333, 0.2104], ["Ga", 0.8333, 0.6667, 0.2104], ["Ga", 0.8333, 0.1667, 0.2104], ["N", 0.1667, 0.6667, 0.2233], ["N", 0.3333, 1.0, 0.2233], ["N", 0.1667, 0.1667, 0.2233], ["N", 0.3333, 0.5, 0.2233], ["N", 0.5, 0.8333, 0.2233], ["N", 0.5, 0.3333, 0.2233], ["N", 0.6667, 0.6667, 0.2233], ["N", 0.8333, 1.0, 0.2233], ["N", 0.6667, 0.1667, 0.2233], ["N", 0.8333, 0.5, 0.2233], ["N", 0.0, 0.8333, 0.2233], ["N", 1.0, 0.3333, 0.2233], ["H", 0.3333, 1.0, 0.244], ["H", 0.1667, 0.1667, 0.244], ["H", 0.3333, 0.5, 0.244], ["H", 0.5, 0.8333, 0.244], ["H", 0.6667, 0.6667, 0.244], ["H", 0.6667, 0.1667, 0.244], ["H", 0.8333, 0.5, 0.244], ["H", 0.0, 0.8333, 0.244], ["H", 1.0, 0.3333, 0.244], ["Si", 0.7182, 0.1301, 0.8527], ["O", 0.3722, 0.0054, 0.6594], ["N", 0.1899, 0.1468, 0.9119], ["O", 0.6735, 0.6719, 0.9174], ["O", 0.498, 0.5113, 0.6035], ["Zn", 0.2748, 0.3481, 0.8978], ["N", 0.9233, 0.5967, 0.7301], ["O", 0.8242, 0.8162, 0.6488], ["N", 0.7333, 0.9638, 0.7365], ["O", 0.4225, 0.2215, 0.6803], ["Zn", 0.0331, 0.3857, 0.8567], ["Si", 0.8933, 0.1398, 0.8077], ["Si", 0.332, 0.5043, 0.85], ["O", 0.1925, 0.3682, 0.8652], ["O", 0.758, 0.5684, 0.8682], ["N", 0.3711, 0.4723, 0.6517], ["O", 0.9552, 0.2253, 0.6646], ["O", 0.3695, 0.7335, 0.9631], ["Si", 0.7008, 0.0574, 0.7585], ["N", 0.3647, 0.6578, 0.867], ["Si", 0.5033, 0.336, 0.9498], ["N", 0.0327, 0.0864, 0.746], ["O", 0.3005, 0.8609, 0.8566], ["O", 0.62, 0.0073, 0.8743], ["Zn", 0.2737, 0.2713, 0.6415], ["O", 0.3279, 0.1663, 0.6072], ["O", 0.3527, 0.0921, 0.8305], ["Si", 0.9898, 0.3106, 0.9501], ["O", 0.7828, 0.6684, 0.604], ["O", 0.4625, 0.9241, 0.705], ["Si", 0.2365, 0.6296, 0.6816], ["Zn", 0.1367, 0.9762, 0.6228], ["O", 0.563, 0.0635, 0.7592], ["Zn", 0.9209, 0.398, 0.789], ["Zn", 0.2334, 0.5553, 0.9406], ["N", 0.0764, 0.4723, 0.9638], ["Zn", 0.1011, 0.7854, 0.7186], ["N", 0.0772, 0.5816, 0.8575], ["O", 0.1645, 0.664, 0.7066], ["Zn", 0.4092, 0.0086, 0.735], ["N", 0.2988, 0.5048, 0.8171], ["Si", 0.6757, 0.1742, 0.9526], ["O", 0.8434, 0.791, 0.744], ["N", 0.0933, 0.4411, 0.7703], ["O", 0.8316, 0.4455, 0.9144], ["Si", 0.0867, 0.102, 0.7795], ["Si", 0.5509, 0.0075, 0.9022], ["Zn", 0.0112, 0.2607, 0.7479], ["Si", 0.4879, 0.3177, 0.707], ["N", 0.4182, 0.2102, 0.7345], ["O", 0.8294, 0.722, 0.9627], ["O", 0.8379, 0.1719, 0.6074], ["Si", 0.5211, 0.844, 0.9513], ["O", 0.0175, 0.3003, 0.8166], ["Si", 0.3444, 0.5053, 0.6202], ["O", 0.6448, 0.5441, 0.8231], ["O", 0.8976, 0.9433, 0.6999], ["Si", 0.2436, 0.6958, 0.8597], ["N", 0.1946, 0.3569, 0.6088], ["O", 0.169, 0.0172, 0.7813], ["Si", 0.5148, 0.2077, 0.8287], ["N", 0.9743, 0.9628, 0.6054], ["Si", 0.8552, 0.656, 0.755], ["N", 0.334, 0.2217, 0.9621], ["Zn", 0.0007, 0.0696, 0.6734], ["Zn", 0.486, 0.6318, 0.894], ["N", 0.6014, 0.6953, 0.6841], ["Si", 0.6014, 0.4842, 0.8543], ["Zn", 0.6218, 0.8624, 0.7034], ["O", 0.4139, 0.0148, 0.9058], ["O", 0.5407, 0.8733, 0.9195], ["O", 0.5096, 0.3382, 0.9176], ["O", 0.1122, 0.4907, 0.666], ["Si", 0.6951, 0.4702, 0.8014], ["O", 0.8667, 0.4144, 0.6842], ["Si", 0.8227, 0.5115, 0.702], ["Si", 0.2842, 0.0668, 0.6763], ["O", 0.9637, 0.3018, 0.9176], ["O", 0.3471, 0.5134, 0.9217], ["N", 0.709, 0.5184, 0.769], ["Si", 0.8237, 0.8356, 0.6165], ["Zn", 0.0876, 0.5387, 0.7379], ["O", 0.688, 0.8442, 0.6057], ["Si", 0.1722, 0.1504, 0.9463], ["O", 0.7983, 0.0713, 0.8341], ["N", 0.8306, 0.2028, 0.9645], ["Zn", 0.4382, 0.0961, 0.6217], ["N", 0.4659, 0.4912, 0.8665], ["Si", 0.6645, 0.6597, 0.9492], ["O", 0.6542, 0.5427, 0.6479], ["Si", 0.8774, 0.9441, 0.7322], ["Zn", 0.5489, 0.3392, 0.7592], ["Zn", 0.6681, 0.0156, 0.6252], ["O", 0.9607, 0.0418, 0.8012], ["O", 0.6126, 0.1392, 0.8312], ["O", 0.4385, 0.431, 0.7039], ["N", 0.563, 0.5031, 0.9638], ["Zn", 0.9066, 0.5625, 0.8486], ["O", 0.5574, 0.3169, 0.8535], ["Zn", 0.0128, 0.268, 0.6267], ["Si", 0.7285, 0.6817, 0.6689], ["O", 0.9783, 0.8045, 0.9166], ["Si", 0.1413, 0.8564, 0.7804], ["O", 0.1913, 0.2676, 0.7847], ["O", 0.5634, 0.0013, 0.9643], ["O", 0.0908, 0.7746, 0.964], ["O", 0.1746, 0.8331, 0.6068], ["Si", 0.4406, 0.5474, 0.6831], ["N", 0.0464, 0.9943, 0.9605], ["O", 0.6812, 0.1575, 0.9187], ["O", 0.6581, 0.4006, 0.709], ["N", 0.6101, 0.2729, 0.9636], ["O", 0.3501, 0.6421, 0.6052], ["O", 0.1887, 0.8411, 0.8106], ["O", 0.0176, 0.3486, 0.714], ["Si", 0.998, 0.8306, 0.9488], ["O", 0.8304, 0.4634, 0.8131], ["O", 0.3323, 0.5821, 0.6984], ["N", 0.168, 0.0852, 0.6566], ["Zn", 0.8116, 0.6054, 0.9051], ["N", 0.829, 0.1716, 0.7789], ["O", 0.6303, 0.7894, 0.9625], ["O", 0.8338, 0.6428, 0.6845], ["N", 0.3321, 0.7568, 0.6597], ["Si", 0.644, 0.5184, 0.6164], ["Si", 0.4496, 0.9149, 0.6724], ["O", 0.6567, 0.3903, 0.6046], ["O", 0.559, 0.3018, 0.8006], ["O", 0.2113, 0.9802, 0.7039], ["Si", 0.2306, 0.9336, 0.8385], ["Si", 0.1733, 0.4008, 0.797], ["O", 0.2236, 0.8575, 0.7531], ["Zn", 0.0881, 0.9727, 0.8911], ["O", 0.6094, 0.9793, 0.6621], ["O", 0.9791, 0.7318, 0.7782], ["Si", 0.9837, 0.3636, 0.6829], ["Zn", 0.3256, 0.8018, 0.6225], ["O", 0.1059, 0.2556, 0.9585], ["N", 0.8312, 0.2756, 0.8697], ["Zn", 0.2175, 0.1175, 0.7337], ["Si", 0.8387, 0.3178, 0.902], ["O", 0.1073, 0.9337, 0.8554], ["Zn", 0.3733, 0.159, 0.9053], ["N", 0.4954, 0.977, 0.6069]]}, "definitions": "The barrier for holes is the channel's valence edge less the insulator's, and that for electrons is the insulator's conduction edge less the channel's. By our own rule, the glass's valence edge passes over one filled level for every 20 anions, which in oxides usually puts it 0.2 to 0.7 eV under the highest, and with nitrogen can put it further. Its conduction edge passes over up to as many empty levels that are spread over fewer than ten atoms.", "run_times": ["r²SCAN and HSE06 on the channel's crystal (4 atoms): 11 s on 16 vCPUs (Intel Xeon).", "melt, quench and vibrations of the glass with PET-MAD, 6 runs (127 atoms): 2,992 to 5,861 s each on 4 vCPUs (AMD EPYC).", "r²SCAN relaxation of the glass in the DFT code, 6 runs (127 atoms): 244 to 773 s each on 16 vCPUs (AMD EPYC, Intel Xeon).", "levels of the glass in the DFT code, once with HSE06 and twice with dielectric-dependent PBE0, 6 runs (127 atoms): 293 to 656 s each on 16 vCPUs (AMD EPYC, Intel Xeon).", "melt and quench of the insulator on the channel with PET-MAD, 10 runs (312 atoms): 905 to 1,688 s each on 16 vCPUs (AMD EPYC, Intel Xeon).", "r²SCAN relaxation of the stack in the DFT code, 10 runs (402 atoms): 441 to 1,373 s each on 16 vCPUs (AMD EPYC, Intel Xeon)."]}